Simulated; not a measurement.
{"formula": "RbAuPo2", "space_group": "P4/mbm", "property": "refractive index and optical absorption", "method": {"name": "r²SCAN+rVV10 by independent particles, moved to HSE06's gap, without excitons, local fields, phonons or spin–orbit coupling", "program": "dft", "known_error": "In our test on PbTe, whose gap spin–orbit coupling nearly closes, this method falsely made it a solar cell of 28% efficiency."}, "notes": ["If p, d or f levels of Au and Po form a band edge, spin–orbit coupling mixes them, which can brighten a weak or forbidden transition, though not one that parity forbids.", "The onsets share the error of HSE06's gap. We have no test against measurement on compounds of Po or At, and in our tests on 56 of Tl, Pb or Bi, HSE06 without spin–orbit coupling missed the measured gap by 0.5 eV on average, and was usually too wide.", "Coordinates of k are in the reciprocal axes of the conventional cell.", "The remaining notes are on the crystal's structure and ground state.", "Nearly all the compounds of Po from which the hull is built are copies of like elements' compounds, so a missing competing phase is likelier than usual.", "Without spin–orbit coupling, the gap in r²SCAN+rVV10 of a compound of Pb, Bi or Po can be far wider than the real one, as it is in PbTe and Bi₂Te₃.", "With spin–orbit coupling a gap in r²SCAN+rVV10 is usually too narrow, so it needn't be nearer the real one than the gap without."], "caution": "Some of these results are doubtful; see the notes after them.", "values": {"refractive_index_at_long_wavelengths": 3.39, "electronic_permittivity": 11.9, "refractive_index_at_589_nm": 3.68, "refractive_index_at_589_nm_by_polarisation": {"across c": 4.36, "along c": 2.33}, "birefringence_at_long_wavelengths": 1.248, "birefringence_at_589_nm": 2.028, "abbe_number": null, "onset_of_direct_absorption_at_1_per_μm_eV": 1.45, "onset_above_band_gap_eV": 0.62, "onset_of_direct_absorption_at_10_per_μm_eV": 1.54, "direct_absorption_at_589_nm_per_μm": 46, "efficiency_of_an_ideal_solar_cell_0.5_μm_thick_by_direct_absorption_percent": 15.7}, "structure": {"cell": {"a": 8.412, "c": 4.142}, "sites": [["Rb", "2a", 0, 0, 0], ["Au", "2d", 0, 0.5, 0], ["Po", "4h", 0.1541, 0.6541, 0.5]], "relaxed_in": "r²SCAN+rVV10", "starting_structure": "a guess, made by putting other elements into another crystal's structure, with its cell estimated from like compounds, by learned potentials and a fit to DFT's volumes"}, "ground_state": {"method": "r²SCAN+rVV10", "program": "dft", "energy_above_hull_meV_per_atom": 42, "magnetic_order": "none"}, "notes_on_the_results": {"notes": ["Spin–orbit coupling takes much of HSE06's gap, so this spectrum, which lacks it, may be far from the real one.", "Every transition is moved up by 0.38 eV, which makes the least direct gap 1.36 eV, as in HSE06. The band gap in HSE06 is 0.83 eV, and without phonons nothing is absorbed between the two.", "The transition across r²SCAN+rVV10's least direct gap, at a point near k = (0.18, 0.1, 0.2), is weak: its Kane energy 2|p|²/m is 0.02 eV, as a mean over polarisations (0.00 across c and 0.04 along c). The first transition at that point whose mean Kane energy is 1 eV or more lies 0.54 eV higher.", "Up to 8 eV, the mean ε₂, smoothed by 0.1 eV, has peaks of 23 at 1.8 eV, 8.5 at 4.1 eV, 9.3 at 5.0 eV and 5.7 at 6.3 eV.", "Light of 589 nm lies above the direct gap, so the index there is the real part of a complex one, which we haven't tested and which can change fast with the wavelength. The mean index doesn't rise from 656 nm to 486, where it is 3.87 and 2.36, so it has no Abbe number.", "The mean indices, the absorption, its onsets and the efficiency are from n and k averaged over the three principal polarisations, whose permittivities are the eigenvalues of the complex tensor. The electronic permittivity is the mean of those eigenvalues in the static limit, and so needn't be the mean index squared. At 589 nm the three polarisations have indices of 2.33, 4.36 and 4.36, and coefficients 4πk/λ of 91, 24 and 24 per μm. Where the polarisations differ much, a real film or powder can be far from their mean, depending on its grains' size and orientation. Strong transitions at lower photon energies push at least one polarisation's ε₁ near or below zero there. Local fields and those transitions' lifetimes would move and weaken that resonance, so the values at this wavelength are only rough.", "Sunlight (AM1.5G) offers 52.8 mA/cm² above the band gap of 0.83 eV, of which a film 500 nm thick on a mirror, with no reflection at its front, absorbs 31.9 by direct transitions. With only the radiative loss of a perfect absorber with that gap, a film's efficiency would be 15.7%. With so indirect a gap a real film also absorbs with a phonon's help, as silicon does, and could be far more efficient.", "Spin–orbit coupling, which is left out, leaves little or no band gap, and may move the onsets too. A solar cell's efficiency could be far from this one.", "The remaining notes are on the crystal's structure and ground state.", "Spin–orbit coupling takes the ground state's density of states at the Fermi level from 0.00 to 0.17 per eV per atom."]}, "run_times": {"this_property": ["HSE06 single point with band energies (8 atoms, 64 k-points, bands at 3 k-points): 36 s on 16 vCPUs (Intel Xeon).", "r²SCAN+rVV10 single point with independent-particle optics, 2 runs (8 atoms, 108 k-points): 40 s (1 k-point for the optics, 15 empty bands) and 10 min (50 empty bands, k·p interpolation between the k-points) on 4 vCPUs (Intel Xeon).", "Together these used 54 vCPU-minutes."]}}